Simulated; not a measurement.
{"formula": "C10H16N2O8", "space_group": "P-1", "property": "Bader charges", "method": {"name": "r²SCAN+rVV10, with Bader's analysis of the density", "program": "our DFT code", "known_error": "In our tests on over 100 crystals, our DFT code's and VASP's mean charges of an element differed by 0.01 e in the median, and by about 0.3 e at most, in perchlorates, where our DFT code's match a calculation with all the electrons."}, "notes": ["Sites are numbered by element in the order of the structure's list, and are given only where an element's atoms differ by 0.05 e or more.", "A Bader charge is not an oxidation state: in a salt it's usually smaller, and in an alloy it also counts how the atoms share the space.", "Our own script averages the atoms' charges, and gives any maximum of the density on a bond between two like atoms of a non-metal or metalloid to those atoms.", "The remaining notes are on the crystal's structure and ground state.", "In a crystal of molecules, the gap in r²SCAN+rVV10 was typically 35 to 45% narrower than by G₀W₀ in our tests."], "structure": {"cell": {"a": 5.734, "b": 6.216, "c": 8.76, "alpha": 91.97, "beta": 96.36, "gamma": 105.37}, "sites": [["C", "2i", 0.0323, 0.2576, 0.3248], ["C", "2i", 0.1521, 0.2966, 0.7012], ["C", "2i", 0.2585, 0.2609, 0.4256], ["C", "2i", 0.3082, 0.2754, 0.5793], ["C", "2i", 0.4184, 0.9796, 0.0634], ["H", "2i", 0.1414, 0.7658, 0.4953], ["H", "2i", 0.196, 0.7105, 0.1557], ["H", "2i", 0.2018, 0.6731, 0.9651], ["H", "2i", 0.2725, 0.0618, 0.0447], ["H", "2i", 0.4067, 0.2573, 0.3594], ["H", "2i", 0.4432, 0.6574, 0.0935], ["H", "2i", 0.4942, 0.2821, 0.6249], ["H", "2i", 0.4758, 0.9593, 0.8249], ["O", "2i", 0.0395, 0.2712, 0.1858], ["O", "2i", 0.0792, 0.7488, 0.3343], ["O", "2i", 0.1719, 0.7618, 0.6156], ["O", "2i", 0.2549, 0.3575, 0.8346], ["N", "2i", 0.3067, 0.7362, 0.0682]], "relaxed_in": "r²SCAN+rVV10", "starting_structure": "a measured one from the Crystallography Open Database"}, "values": {"mean_charges_e": {"C": 0.73, "H": 0.32, "O": -1.25, "N": -1.16}, "charges_of_unlike_sites_e": {"C1": 1.68, "C2": 1.73, "C3": -0.03, "C4": -0.04, "C5": 0.3, "H1": 0.66, "H2": 0.51, "H3": 0.51, "H4": 0.1, "H5": 0.1, "H6": 0.51, "H7": 0.08, "H8": 0.07}, "mean_basin_volumes_Å3": {"C": 7.8, "H": 4.0, "O": 16.4, "N": 12.6}}, "ground_state": {"method": "r²SCAN+rVV10", "program": "our DFT code", "energy_above_hull_meV_per_atom": 161, "magnetic_order": "none"}, "notes_on_the_results": {"notes": ["The remaining notes are on the crystal's structure and ground state.", "Its volume ends 5% smaller than in the measured structure from which it began. The calculation leaves out thermal and zero-point expansion."]}, "run_times": {"this_property": ["Our DFT code, r²SCAN+rVV10 single point with Bader charges (36 atoms, 140 k-points): 27 s on 16 vCPUs (Intel Xeon)."]}}